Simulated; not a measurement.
{"formula": "ScZrPd2", "space_group": "Fm-3m", "property": "Bader charges", "method": {"name": "r²SCAN, with Bader's analysis of the density", "program": "our DFT code", "known_error": "In our tests on over 100 crystals, our DFT code's and VASP's mean charges of an element differed by 0.01 e in the median, and by about 0.3 e at most, in perchlorates, where our DFT code's match a calculation with all the electrons."}, "notes": ["A Bader charge is not an oxidation state: in a salt it's usually smaller, and in an alloy it also counts how the atoms share the space.", "Our own script averages the atoms' charges, and gives any maximum of the density on a bond between two like atoms of a non-metal or metalloid to those atoms.", "Electrons between the atoms, as in an electride, count as an atom's unless the density has a maximum there."], "values": {"mean_charges_e": {"Sc": 1.6, "Zr": 1.57, "Pd": -1.58}, "mean_basin_volumes_Å3": {"Sc": 10.8, "Zr": 14.6, "Pd": 23.8}}, "structure": {"cell": {"a": 6.638}, "sites": [["Sc", "4a", 0, 0, 0], ["Zr", "4b", 0.5, 0.5, 0.5], ["Pd", "8c", 0.25, 0.25, 0.25]], "relaxed_in": "r²SCAN", "starting_structure": "a calculated one from the Alexandria database"}, "ground_state": {"method": "r²SCAN", "program": "our DFT code", "energy_above_hull_meV_per_atom": 56, "magnetic_order": "none"}, "run_times": {"this_property": ["Our DFT code, r²SCAN single point with Bader charges (4 atoms, 14×14×14 k-mesh): 13 s on 4 vCPUs (Intel Xeon)."]}}